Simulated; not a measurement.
{"formula": "Ti2TaBi", "space_group": "P4/mmm", "property": "optical response and colour of a metal", "method": {"name": "r²SCAN", "program": "dft", "known_error": "In our tests on 21 metals, its reflectance near 633 nm missed the measured one by 4 percentage points in the median, but by 19 to 28 in copper, TiN and AuAl₂, and in an earlier test by 38 in VN."}, "notes": ["The spectrum is that of independent particles, without local fields or spin–orbit coupling. The free electrons' damping isn't calculated, but taken as 0.1 eV. The transitions between bands are smeared by 0.1 eV, and their lifetimes, which would smooth peaks and dips, are left out.", "A reflectance is a flat surface's at normal incidence, and the colour is that of its mirror reflection in daylight. They and ε are means over polarisations. The film is free-standing and has that mean ε, and the sunlight is AM1.5G. The sphere is far smaller than the wavelength, and a value for a range is a mean over photon energy. The dip is the lowest clear local minimum from 390 to 750 nm, and its place is only rough.", "The lowest plasmon is taken as the first energy at which ε₁ rises through zero with an ε₂ under 2, or under 5 if that zero is sharp. The strongest peak of energy loss can lie far higher. Over 8 eV ε₁ often grazes zero, so the plasmon can be many eV wide, and another zero could have counted. Its energy hasn't been tested against measurement."], "values": {"unscreened_plasma_energy_of_free_electrons_eV": 3.88, "least_unscreened_plasma_energy_over_polarisations_eV": 3.54, "polarisation_of_plasmon_and_onset": "along c", "lowest_plasmon_eV": 17.74, "interband_onset_eV": null, "reflectance_percent": {"450 nm": 50, "550 nm": 54, "633 nm": 52, "650 nm": 53}, "permittivity_at_633_nm": {"ε1": 6.1, "ε2": 22}, "dip_in_reflectance": {"wavelength_nm": 600, "reflectance_percent": 51}, "interband_ε2": {"0.5 eV": 15, "0.75 eV": 32, "1 eV": 41, "1.25 eV": 37, "1.5 eV": 27, "2 eV": 22, "3 eV": 18, "5 eV": 16}, "colour_CIELAB": {"L*": 78, "a*": -3, "b*": 3, "C*": 4}, "sunlight_absorbed_by_an_opaque_piece_percent": 44, "daylight_through_a_10_nm_film_percent": 19, "width_of_hyperbolic_range_eV": 0.0, "absorption_of_a_small_sphere_in_water_um2_per_um3": {"400 to 700 nm": 12, "700 to 1350 nm": 4.2}, "mean_interband_ε2_from_800_to_2500_nm": 32}, "structure": {"cell": {"a": 3.504, "c": 6.127}, "sites": [["Ti", "2g", 0, 0, 0.2358], ["Ta", "1c", 0.5, 0.5, 0], ["Bi", "1d", 0.5, 0.5, 0.5]], "relaxed_in": "r²SCAN", "starting_structure": "a calculated one from the Alexandria database"}, "ground_state": {"method": "r²SCAN", "program": "dft", "energy_above_hull_meV_per_atom": 73, "magnetic_order": "none"}, "notes_on_the_results": {"notes": ["The free electrons' plasma energy is 3.88 eV (3.5 across c and 4.5 along c). The plasmon is given for light polarised along c, where the crystal conducts best. That polarisation's ε₁ first rises through zero at 0.56 eV, but with an ε₂ of 26 that is too damped to count as a plasmon. The lowest zero that is sharp, or has little loss, is the plasmon at 17.74 eV.", "Up to 8 eV, the mean ε₂ of the transitions between bands has a local peak of 41 at 1.0 eV. For light polarised along c, the ε₂ of the transitions between bands is already over 1 at 0.3 eV, the lowest energy that is looked at, so no onset is given. A clear window, in which it stays under 1 just above the plasmon, is looked for only where the plasmon lies under 5 eV.", "At 633 nm, depending on the polarisation, it reflects 53% across c and 50% along c, a contrast of 4 points by the unrounded values.", "Between 0.5 and 5 eV, a small sphere of it in water absorbs with its most prominent peak at 4.36 eV, where its cross-section for each volume is 37 μm² per μm³ and ε is −0.98 + 10i for the polarisation that absorbs most. The sphere's plasmon needs ε₁ near −3.5 and a small ε₂.", "From 1.27 eV to 1.90 eV, ε₁ is negative for one polarisation and positive for another, and that is the widest of several such stretches. But to count as hyperbolic it has to be larger in size than ε₂ in both, and no such range is 0.05 eV wide. Within that stretch it comes nearest at 1.40 eV, where ε is 8.9 + 32i across c and −11 + 37i along c."]}, "run_times": {"this_property": ["r²SCAN single point with independent-particle optics (4 atoms, 720 k-points, 180-point k-mesh for the optics, 65 bands, k·p interpolation between the k-points): 31 s on 4 vCPUs (AMD EPYC)."]}}